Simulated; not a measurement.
{"material": "amorphous Ge₃₅Te₅₀Se₁₅", "nominal_atomic_percent": {"Ge": 35.0, "Se": 15.0, "Te": 50.0}, "how_its_cells_were_made": "A learned potential (a NEP) cooled 6 melts of about 100 atoms (starting temperature 1200 K) at 0.7 K/ps, under 0.3 GPa, and another, PET-MAD, annealed them. VASP, in r²SCAN+rVV10 without spin, then relaxed each glass's atoms and volume at 0 K. The melts were cooled under a load, which was chosen to bring six trial glasses near their measured densities. So fast a quench leaves more disorder than a real glass has, and the composition may really crystallise or unmix.", "cell": "Number 4 of 6. One cell's values scatter about the glass's.", "atoms_in_the_cell": {"Ge": 35, "Se": 15, "Te": 50}, "structure": {"method": "A learned potential's quench, last relaxed in r²SCAN+rVV10 by our DFT code.", "cubic_cell_side_angstrom": 14.721, "positions_angstrom": {"Ge": [[11.79, 0.93, 10.94], [2.95, 8.5, 12.2], [10.75, 8.52, 10.92], [7.47, 13.01, 6.27], [8.98, 10.57, 8.26], [2.74, 6.45, 10.88], [4.87, 3.96, 12.73], [0.76, 9.65, 12.38], [6.94, 1.73, 0.37], [0.19, 13.85, 12.0], [1.24, 14.36, 9.71], [6.8, 12.36, 2.18], [14.18, 8.72, 1.8], [5.29, 9.88, 14.22], [8.97, 10.98, 12.17], [0.63, 8.86, 8.96], [11.14, 6.01, 8.72], [10.15, 0.58, 6.98], [11.3, 0.02, 2.35], [7.71, 6.15, 6.96], [8.16, 8.05, 1.73], [11.01, 4.35, 5.81], [3.26, 6.95, 4.57], [7.65, 13.43, 9.95], [3.53, 12.33, 7.8], [6.67, 9.24, 4.35], [9.79, 4.21, 1.77], [1.71, 0.11, 5.72], [13.48, 2.63, 8.0], [3.32, 2.62, 7.79], [14.59, 13.34, 1.37], [8.41, 2.87, 13.15], [2.31, 3.76, 5.87], [5.18, 3.98, 8.68], [0.01, 4.53, 2.64]], "Se": [[8.8, 9.66, 3.4], [9.75, 12.32, 10.11], [1.84, 6.01, 6.28], [6.41, 4.15, 6.62], [11.2, 10.12, 12.58], [12.55, 13.91, 12.47], [7.6, 9.21, 14.4], [13.69, 0.87, 2.0], [2.57, 4.56, 12.29], [4.59, 2.44, 14.52], [14.2, 10.27, 10.47], [0.58, 6.6, 9.84], [9.59, 11.91, 6.25], [7.86, 0.25, 8.06], [2.42, 5.52, 2.53]], "Te": [[10.17, 3.13, 7.96], [13.2, 3.05, 11.31], [4.88, 10.11, 11.64], [4.21, 0.63, 6.37], [10.42, 6.74, 1.32], [14.29, 4.76, 14.7], [14.05, 9.14, 6.73], [5.93, 0.13, 2.82], [8.08, 8.5, 10.68], [8.18, 0.3, 4.42], [9.62, 6.46, 5.24], [8.38, 5.89, 9.5], [1.36, 11.94, 13.38], [6.45, 8.41, 6.79], [3.64, 3.55, 3.63], [7.26, 3.9, 1.96], [14.26, 12.17, 3.87], [1.64, 10.05, 2.53], [3.06, 9.59, 8.45], [3.65, 13.62, 10.16], [5.95, 2.56, 10.77], [13.67, 6.83, 3.51], [2.17, 13.55, 3.54], [8.74, 5.48, 12.75], [5.93, 7.21, 2.84], [0.71, 13.04, 7.48], [6.1, 6.15, 13.33], [0.11, 2.26, 5.55], [10.59, 2.52, 14.67], [4.59, 6.45, 9.09], [11.82, 6.23, 11.36], [1.56, 0.89, 13.43], [3.47, 8.03, 14.71], [12.3, 13.96, 4.8], [2.05, 9.46, 5.33], [4.66, 12.16, 0.55], [9.26, 1.48, 11.02], [6.3, 11.61, 8.59], [1.29, 2.32, 9.48], [8.83, 13.13, 13.78], [6.5, 13.53, 12.36], [11.34, 8.85, 8.27], [12.09, 10.26, 2.53], [13.36, 5.2, 6.54], [11.91, 12.32, 0.7], [5.44, 11.55, 4.48], [11.41, 3.09, 3.56], [12.23, 14.54, 8.59], [13.76, 2.02, 14.15], [14.01, 8.07, 13.99]]}}, "density": {"method": "The volume that VASP's r²SCAN+rVV10 gave after the learned potential's quench.", "known_error": "It was about 4% under the measured density in 32 chalcogenide glasses and films.", "g_per_cm3": 5.26}, "thermal_conductivity": {"method": "Calculated by the harmonic theory of Allen and Feldman, in r²SCAN+rVV10 without spin, by our plane-wave PAW DFT code. That relaxed the cell's atoms again at its volume, to 0.003 eV/Å, and found its force constants by perturbation theory, at 300 eV and Γ. They were interpolated to 4×4×4 wavevectors. The long-ranged forces of the Born charges are left out in this cell, where the filled and empty levels at that k-point, which may be a defect's, lie within 0.5 eV, and the levels there are smeared by 0.05 eV. A mode's diffusivity sums its couplings to the others by the heat flux, and we gave that sum's delta function a Gaussian's standard deviation of 0.31 meV, which is four spacings of the lower half of the modes. The modes have Bose–Einstein statistics, and the structure is frozen at every temperature. Anharmonicity, the long free paths of sound waves, any electrons' heat and a film's interfaces are left out.", "known_error": "It usually reads low, and it failed its check on changes. For about 35 chalcogenide glasses and films at room temperature, it gave a median of about 0.75 of the measured value, and 0.6 to 1.15 for eight in ten. Most bulk selenides read about 0.7, as did Ge₂Sb₂Te₅, the best-measured film, while one laboratory's films and two Te-rich glasses mostly read high. It followed the changes among bulk Ge–Ga–Se glasses, but among like tellurides it did worse than assuming none. Other temperatures are unchecked, and many such glasses soften or crystallise below 600 K.", "cautions": ["Some of these results are doubtful; see the notes after them."], "at_300_k_w_per_m_k": 0.151, "along_x_y_and_z_at_300_k_w_per_m_k": [0.138, 0.147, 0.168], "by_temperature_w_per_m_k": {"100 K": 0.142, "150 K": 0.147, "200 K": 0.149, "250 K": 0.15, "300 K": 0.151, "400 K": 0.152, "500 K": 0.152, "600 K": 0.152}, "notes_on_the_results": {"cautions": ["In this cell, some interpolated modes away from Γ are imaginary, and are left out."]}}, "run_times": ["r²SCAN+rVV10 relaxation, perturbation theory and Allen–Feldman sums in our DFT code (100 atoms): 1,199 s on 16 vCPUs (AMD EPYC)."]}